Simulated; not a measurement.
{"formula": "CuC3N7H4", "space_group": "P-1", "property": "band gap", "method": {"name": "HSE06, without phonons or spin–orbit coupling", "program": "dft", "known_error": "In our tests on 44 magnetic insulators of 3d metals, HSE06 missed the measured gap, mostly an edge of absorption, by 0.7 eV on average, and was usually too wide."}, "notes": ["Whether the gap is direct is judged in the zone of the magnetic cell, which is twice as large as the crystal's primitive cell and folds its bands.", "The remaining notes are on the crystal's structure and ground state.", "r²SCAN makes azides too stable beside N₂. So an azide can seem stable though the real one would release energy by giving off N₂.", "r²SCAN+rVV10 can choose the wrong magnetic order, or give one to a crystal that really has none."], "structure": {"cell": {"a": 5.827, "b": 7.331, "c": 8.169, "alpha": 75.57, "beta": 74.93, "gamma": 82.43}, "sites": [["Cu", "2i", 0.2279, 0.4698, 0.0796], ["C", "2i", 0.1117, 0.4134, 0.6244], ["C", "2i", 0.2019, 0.3875, 0.4557], ["C", "2i", 0.4213, 0.2654, 0.4072], ["N", "2i", 0.0002, 0.312, 0.0514], ["N", "2i", 0.0552, 0.8399, 0.8574], ["N", "2i", 0.0852, 0.4767, 0.3328], ["N", "2i", 0.1142, 0.984, 0.7739], ["N", "2i", 0.4071, 0.9014, 0.1969], ["N", "2i", 0.4399, 0.7786, 0.1285], ["N", "2i", 0.4732, 0.6484, 0.0569], ["H", "2i", 0.1965, 0.3405, 0.7283], ["H", "2i", 0.3861, 0.1592, 0.3455], ["H", "2i", 0.489, 0.194, 0.5208], ["H", "2i", 0.4415, 0.6497, 0.6881]], "relaxed_in": "r²SCAN+rVV10", "starting_structure": "a measured one from the Crystallography Open Database"}, "values": {"band_gap_eV": 2.49, "gap_type": "indirect", "least_direct_gap_eV": 2.62, "sizes_of_the_largest_moments_within_atomic_spheres_μB": {"Cu": 0.67}}, "ground_state": {"method": "r²SCAN+rVV10", "program": "dft", "energy_above_hull_meV_per_atom": 400, "band_gap_eV": 0.92, "magnetic_order": "antiferromagnetic"}, "notes_on_the_results": {"notes": ["The remaining notes are on the crystal's structure and ground state.", "Its volume ends 5% smaller than in the measured structure from which it began. The calculation leaves out thermal and zero-point expansion."]}, "run_times": {"this_property": ["HSE06 single point with band energies (60 atoms, 18 k-points, bands at 7 k-points, spin-polarised): 2.0 min on 32 vCPUs (AMD EPYC)."]}}